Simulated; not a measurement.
{"formula": "CaGa2Se4", "space_group": "Fddd", "property": "point defect", "of": {"defect": "F on Se's site", "site": ["Se", "32h", 0.0021, 0.0932, 0.2486]}, "method": {"name": "HSE06 supercell at one k-point, with the atoms held where r²SCAN left them after a search in PBEsol, and corrected for its size", "program": "VASP 6.6.1, with our DFT code for the band gap and the permittivities, and pydefect 0.10.1 for the correction"}, "notes": ["Only the nearest neighbours are listed, so longer bonds may be left out.", "The remaining notes are on the crystal's structure and ground state.", "The gap in r²SCAN is typically 20 to 30% too narrow, by our tests."], "caution": "Some of these results are doubtful; see the notes after them.", "values": {"host_band_gap_eV": 3.03, "stable_charges": [1, -1], "transition_levels": [{"charges": "+1/-1", "above_valence_band_eV": 1.98, "below_conduction_band_eV": 1.05}]}, "structure": {"origin_choice": 2, "cell": {"a": 12.737, "b": 21.107, "c": 21.213}, "sites": [["Ca", "8a", 0.125, 0.125, 0.125], ["Ca", "8b", 0.125, 0.125, 0.625], ["Ca", "16g", 0.125, 0.125, 0.3729], ["Ga", "32h", 0.0848, 0.3044, 0.2497], ["Ga", "32h", 0.1237, 0.2612, 0.7506], ["Se", "32h", 0.0021, 0.0932, 0.2486], ["Se", "32h", 0.016, 0.083, 0.7514], ["Se", "32h", -0.0016, 0.2502, 0.1631], ["Se", "32h", 0.0016, 0.2501, 0.6636]], "relaxed_in": "r²SCAN", "starting_structure": "a measured one from the Crystallography Open Database"}, "ground_state": {"method": "r²SCAN", "program": "our DFT code", "energy_above_hull_meV_per_atom": 0, "magnetic_order": "none"}, "notes_on_the_results": {"notes": ["Charges from +1 to −1 were calculated, in a supercell of 56 atoms whose images lie 12.3 Å apart. There, at one mean-value k-point, away from Γ, VASP relaxed 13 defect structures with PBEsol, and then, with r²SCAN, the best at each charge that the defect held. A relaxation stops, often at its first step in the second functional, once it is predicted to gain under 4 meV more in the first or 8 meV in the second, and that gain is counted. One that runs out of steps may have up to 50 meV left. The size correction (after Kumagai and Oba) uses a static permittivity of 9.8 to 12.6 by axis. Of three sites it is on the one that is lowest at a charge of +1, by 0.10 and 0.20 eV in PBEsol. Its other charges were started only there, and on another site its levels may differ. Of the four sites that Se has, only three were calculated.", "VASP then ran HSE06 on three of the defect's structures and on the perfect cell, with the atoms held. Those are the states that were stable in r²SCAN or might become so, and the hybrid hasn't tested any other charge. The valence-band top is the perfect cell's highest level, moved by r²SCAN's step from its k-point to the true top, and the gap of 3.0 eV is HSE06's by our DFT code.", "As the Fermi level rises through the gap, the defect's charge goes from +1 to −1. (+1/−1) lies 1.98 eV above the valence-band top and 1.05 eV below the conduction-band bottom. It takes more than one electron at once (negative U), and there the charge 0 lies 0.15 eV higher.", "Counting from the valence-band top, the study from r²SCAN's energies, in the same gap, has (+1/−1) at 1.87 eV.", "At a charge of +1, it has 2 Ga at 1.95 to 2.06 Å, where Se had 2 Ga at 2.38 to 2.43 Å and 2 Ca at 3.13 Å (of which 2 Ca are now 3.77 to 3.81 Å away), and lies 0.8 Å off the site. At a charge of −1, it has 1 Ga at 2.04 Å and 1 Ca at 2.15 Å, where Se had 2 Ga at 2.38 to 2.43 Å and 2 Ca at 3.13 Å (of which 1 Ca is now 3.94 Å away and 1 Ga is now 2.82 Å away), and lies 1.1 Å off the site, and one Ga atom has moved 0.9 Å towards the defect's site.", "HSE06 often makes so wide a gap too narrow, by a few tenths of an eV or, in the widest, by over 2 eV, so levels may lie further from one edge or both than is given, and one just inside the true gap may be missed.", "The remaining notes are on the crystal's structure and ground state.", "An estimate puts this formula's other structure higher. It rests on a stored DFT result in our DFT code's r²SCAN+rVV10, shifted by a fit to the scale of our DFT code's r²SCAN. Only the shift depends on a structure that a learned potential relaxed."], "on_the_method": {"known_error": "Twenty donors' levels were 0.13 eV from measured ones on average, but the eight deeper than 0.1 eV were 0.3 off and the worst 1.2."}}, "run_times": {"this_property": ["Our DFT code, r²SCAN single point (56 atoms, 2×2×2 k-mesh): 39 s on 4 vCPUs (AMD EPYC).", "Our DFT code, HSE06 single point with band energies (56 atoms, 4 k-points, bands at 3 k-points): 15 min on 32 vCPUs (AMD EPYC).", "Our DFT code, r²SCAN single point with band energies (56 atoms, 3×3×3 k-mesh, bands at 4 k-points): 35 s on 16 vCPUs (AMD EPYC).", "Our DFT code, r²SCAN DFPT Γ-point phonons, permittivity and Born charges with their ground state (56 atoms, 16 k-points, further k-points of its own for the field's response): 9.6 min on 16 vCPUs (AMD EPYC).", "pydefect, finite-size charge corrections, 14 runs: 2 to 4 s each on 4 vCPUs, summing to 32 s.", "Its runs, timed or not, include those on the perfect crystal, and the semilocal search for the defect's structures."]}}